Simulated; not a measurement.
{"formula": "YB3O6", "space_group": "Ibam", "property": "band gap under pressure", "method": {"name": "r²SCAN, from cells of slightly less and more volume with the shape and atoms relaxed, at 0 K", "program": "dft", "known_error": "In our tests of r²SCAN on nine mostly stiff crystals without moments, the gap's dE/d ln V was on average 1.0 eV from the measured one and its dE/dP 7 meV per GPa, though a soft crystal's error per GPa can be many times that."}, "notes": ["The remaining notes are on the crystal's structure and ground state.", "The gap in r²SCAN is typically 20 to 30% too narrow, by our tests."], "values": {"gap_slope_with_pressure_meV_per_GPa": 39.9, "gap_slope_with_log_volume_eV": -5.95, "least_direct_gap_slope_with_log_volume_eV": -6.54, "hydrostatic_bulk_modulus_GPa": 149}, "structure": {"cell": {"a": 6.062, "b": 8.327, "c": 7.759}, "sites": [["Y", "4a", 0, 0, 0.25], ["B", "4b", 0.5, 0, 0.25], ["B", "8j", 0.1199, 0.3142, 0], ["O", "8j", 0.0664, 0.1588, 0], ["O", "16k", 0.1529, 0.3997, 0.1519]], "relaxed_in": "r²SCAN", "starting_structure": "a calculated one from the Materials Project"}, "ground_state": {"method": "r²SCAN", "program": "dft", "energy_above_hull_meV_per_atom": 0, "band_gap_eV": 5.64, "magnetic_order": "none"}, "notes_on_the_results": {"notes": ["With 2% less and more volume (steps of 0.02 in ln V), and the shape and atoms relaxed, the pressure changes by +3.11 and −2.85 GPa, which is a bulk modulus of 149 GPa. Each 1% of volume changes a by 0.53%, b by 0.28% and c by 0.19%.", "The r²SCAN gap changes by +117 meV when squeezed and by −121 meV when stretched, so dE/d ln V is −5.95 eV and dE/dP is 39.9 meV per GPa.", "The least direct gap changes by +128 meV when squeezed and by −133 meV when stretched, so its dE/d ln V is −6.54 eV and its dE/dP is 43.9 meV per GPa.", "The remaining notes are on the crystal's structure and ground state.", "The crystal's relaxation began in space group C2/c with 20 atoms in the primitive cell, and ended within 0.03 Å of the higher symmetry of space group Ibam."]}, "run_times": {"this_property": ["r²SCAN relaxation in a fixed cell, 9 runs (20 atoms, 6×6×6 k-mesh): from 11 s (1 step) to 24 s (6 steps) on 16 vCPUs (AMD EPYC), summing to 2.5 min.", "r²SCAN single point with band energies, 3 runs (20 atoms, 45 k-points, bands at 60 k-points): 6 to 8 s each on 16 vCPUs (AMD EPYC), summing to 21 s.", "Together these used 46 vCPU-minutes."]}}